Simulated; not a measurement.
{"formula": "K11LiMn4O16", "space_group": "I-42m", "property": "electric field gradients and quadrupole couplings", "method": {"name": "r²SCAN+U (U = 1.7 eV on Mn)", "program": "dft", "known_error": "In our tests on 74 crystals, none a known magnet or with a U, 83 quadrupole couplings lay typically 10% from the measured ones, but small ones can be far off, and in four salts with nearly degenerate d orbitals Fe's Mössbauer splittings were mostly 1.6 to 3 times too large."}, "notes": ["The gradients are for atoms at rest. Vzz is the tensor's principal value of largest size. A coupling is the size of eQVzz/h, for the isotope's tabulated quadrupole moment Q (Stone, IAEA, INDC(NDS)-0833, 2021). A site's number counts its element's sites in the structure's order.", "The gradients are those of the magnetic state, whose order, uneven filling of the orbitals or slight distortion can give a site a gradient or an asymmetry that the structure's symmetry forbids. Where it makes a site's atoms differ, the largest is given. An NQR line leaves out the hyperfine field of that order, which would split it.", "The remaining notes are on the crystal's structure and ground state.", "In our tests on oxides, the gap in r²SCAN with a U missed measured ones by 0.5 eV on average, and was about as often too wide as too narrow.", "r²SCAN+U can choose the wrong magnetic order, or give one to a crystal that really has none."], "caution": "Some of these results are doubtful; see the notes after them.", "values": {"sites": {"K1": {"Vzz_1e21_V_per_m2": -1.25, "asymmetry": 0.0, "isotope": "39K", "quadrupole_coupling_size_MHz": 1.82, "highest_NQR_line_MHz": 0.91}, "K2": {"Vzz_1e21_V_per_m2": 4.18, "asymmetry": 0.36, "isotope": "39K", "quadrupole_coupling_size_MHz": 6.09, "highest_NQR_line_MHz": 3.11}, "K3": {"Vzz_1e21_V_per_m2": 0.33, "asymmetry": 0.01, "isotope": "39K", "quadrupole_coupling_size_MHz": 0.488, "highest_NQR_line_MHz": 0.244}, "K4": {"Vzz_1e21_V_per_m2": -3.38, "asymmetry": 0.15, "isotope": "39K", "quadrupole_coupling_size_MHz": 4.93, "highest_NQR_line_MHz": 2.48}, "K5": {"Vzz_1e21_V_per_m2": -3.05, "asymmetry": 0.65, "isotope": "39K", "quadrupole_coupling_size_MHz": 4.45, "highest_NQR_line_MHz": 2.37}, "Li": {"Vzz_1e21_V_per_m2": 0.036, "asymmetry": 0.01, "isotope": "7Li", "quadrupole_coupling_size_MHz": 0.035, "highest_NQR_line_MHz": 0.018}, "Mn": {"Vzz_1e21_V_per_m2": 0.41, "asymmetry": 0.84, "Vzz_axis": "at 43° to its shortest bond (to O)", "isotope": "55Mn", "quadrupole_coupling_size_MHz": 3.27, "highest_NQR_line_MHz": 0.886}, "O1": {"Vzz_1e21_V_per_m2": 6.56, "asymmetry": 0.02, "isotope": "17O", "quadrupole_coupling_size_MHz": 4.06, "highest_NQR_line_MHz": 1.22}, "O2": {"Vzz_1e21_V_per_m2": 7.21, "asymmetry": 0.14, "isotope": "17O", "quadrupole_coupling_size_MHz": 4.46, "highest_NQR_line_MHz": 1.33}, "O3": {"Vzz_1e21_V_per_m2": 7.82, "asymmetry": 0.07, "isotope": "17O", "quadrupole_coupling_size_MHz": 4.84, "highest_NQR_line_MHz": 1.45}}}, "structure": {"cell": {"a": 7.876, "c": 17.187}, "sites": [["K", "2a", 0, 0, 0], ["K", "4c", 0, 0.5, 0], ["K", "4d", 0, 0.5, 0.25], ["K", "4e", 0, 0, 0.2123], ["K", "8i", 0.197, 0.197, 0.3776], ["Li", "2b", 0, 0, 0.5], ["Mn", "8i", 0.2415, 0.2415, 0.1254], ["O", "8i", 0.1428, 0.1428, 0.5612], ["O", "8i", 0.21, 0.21, 0.7189], ["O", "16j", 0.0315, 0.2769, 0.1129]], "relaxed_in": "r²SCAN+U (U = 1.7 eV on Mn)", "starting_structure": "a measured one from the Crystallography Open Database"}, "ground_state": {"method": "r²SCAN+U", "program": "dft", "energy_above_hull_meV_per_atom": 7, "magnetic_order": "antiferromagnetic", "kind_of_order_is_decided_in_this_method": false}, "notes_on_the_results": {"notes": ["By Löwdin's projections, Mn's d orbitals hold 5.12 electrons, and dxy + dx²−y² − (dxz + dyz)/2 − dz² is −0.01, with z along the axis of Vzz. These counts move charge from anions to cations, so they compare only between sites with like neighbours, and to about 0.03 electron. A positive imbalance makes Vzz more positive, but uneven p orbitals, which aren't counted, often outweigh it.", "Where the asymmetry is near 1, Vzz's sign and axis say little.", "The remaining notes are on the crystal's structure and ground state.", "The magnetic order is undecided, since the lowest states are too close to rank with confidence.", "The gap depends on the order: in r²SCAN+U and on the same k-points, another state, with a net moment of 4.0 μB per formula unit, has a gap that is 0.13 eV narrower.", "The electrons with a U may settle in several states, and this is the lowest that a search found in this cell."]}, "run_times": {"this_property": ["r²SCAN+U single point with electric field gradients (32 atoms, 75 k-points, spin-polarised): 2.2 min on 16 vCPUs (AMD EPYC).", "r²SCAN+U single point (32 atoms, 75 k-points, spin-polarised): 2.2 min on 16 vCPUs (AMD EPYC).", "Together these used 71 vCPU-minutes."]}}